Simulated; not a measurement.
{"formula": "ZrVFe4", "space_group": "F-43m", "property": "magnetic moments under pressure", "method": {"name": "r²SCAN, from cells of slightly less and more volume with the shape and atoms relaxed, at 0 K", "program": "dft", "known_error": "In our tests of r²SCAN on three strongly magnetic metals, the net moment's fall with pressure was within 12% of the measured one in two of them, but three times too small in YFe₂, and in 29 crystals whose d ln m/d ln V was 1 or more, another meta-GGA found no magnetic order in half, and typically differed by a factor of two in the rest."}, "notes": ["The remaining notes are on the crystal's structure and ground state.", "r²SCAN puts the magnetic metals Cr, Fe and Co too low in energy beside many of their compounds, so one that has been made can seem unstable, most of all where that element is among its competing phases.", "r²SCAN can give a metal moments that are too large, or that the real one lacks, and can choose the wrong order."], "values": {"log_moment_slope_with_log_volume": 1.06, "hydrostatic_bulk_modulus_GPa": 139}, "structure": {"cell": {"a": 6.927}, "sites": [["Zr", "4a", 0, 0, 0], ["V", "4c", 0.25, 0.25, 0.25], ["Fe", "16e", 0.6243, 0.6243, 0.6243]], "relaxed_in": "r²SCAN", "starting_structure": "a calculated one from the Alexandria database"}, "ground_state": {"method": "r²SCAN", "program": "dft", "energy_above_hull_meV_per_atom": 86, "magnetic_order": "ferrimagnetic"}, "notes_on_the_results": {"notes": ["With 2% less and more volume (steps of 0.02 in ln V), and the shape and atoms relaxed, in the same magnetic order, the pressure changes by +2.89 and −2.67 GPa, which is a bulk modulus of 139 GPa.", "The integral of the spin density's size, which is 2.34 μB per atom, changes by −2.16% when squeezed and by +2.08% when stretched, so d ln m/d ln V is 1.06. The net moment changes by −0.140 and +0.126 μB per formula unit."]}, "run_times": {"this_property": ["r²SCAN relaxation in a fixed cell, 3 runs (6 atoms, 10×10×10 k-mesh, spin-polarised): from 9 s (1 step) to 12 s (3 steps) on 16 vCPUs (Intel Xeon), summing to 30 s."]}}